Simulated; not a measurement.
{"formula": "C5H9N2O4P", "space_group": "P2_1", "property": "spin–orbit splittings at the band edges", "method": {"name": "r²SCAN with spin–orbit coupling", "program": "dft", "known_error": "In our tests on 11 semiconductors with no atom heavier than tellurium, r²SCAN's split-off energies were typically 5% under the measured ones (in Carrier and Wei, arXiv:cond-mat/0403409), while its gaps are usually too narrow, and its spin splittings have had only one test against measurement (Sakano et al., arXiv:1205.3005)."}, "notes": ["The bands, and so the gap, were made self-consistent with spin–orbit coupling, with no atom moved.", "Coordinates of k are in the reciprocal axes of the conventional cell.", "The remaining notes are on the crystal's structure and ground state.", "In a crystal of molecules, the gap in r²SCAN+rVV10 was typically 35 to 45% narrower than by G₀W₀ in our tests."], "values": {"r²SCAN_gap_without_the_coupling_eV": 3.29, "r²SCAN_gap_with_the_coupling_eV": 3.29, "valence_top_at": "near k = (0.4, 0.48, 0.02)", "conduction_bottom_at": "near k = (0, 0.4, 0.5)", "valence_spin_splitting_meV": 0, "conduction_spin_splitting_meV": 0}, "structure": {"cell": {"a": 8.894, "b": 4.492, "c": 9.942, "beta": 101.01}, "sites": [["C", "2a", 0.1254, 0, 0.3743], ["C", "2a", 0.1636, 0.0733, 0.2468], ["C", "2a", 0.2055, 0.1266, 0.492], ["C", "2a", 0.324, 0.3318, 0.4872], ["C", "2a", 0.3574, 0.3981, 0.3621], ["H", "2a", 0.0029, 0.8186, 0.1274], ["H", "2a", 0.0339, 0.842, 0.3754], ["H", "2a", 0.1334, -0.0033, 0.0399], ["H", "2a", 0.1788, 0.0643, 0.5901], ["H", "2a", 0.2155, 0.8378, 0.8119], ["H", "2a", 0.3032, 0.3422, 0.1527], ["H", "2a", 0.3851, 0.4379, 0.5791], ["H", "2a", 0.4456, 0.5525, 0.346], ["H", "2a", 0.4755, 0.6813, 0.1051], ["P", "2a", 0.2987, 0.39, 0.8767], ["O", "2a", 0.1836, 0.136, 0.8682], ["O", "2a", 0.2305, 0.6343, 0.7704], ["O", "2a", 0.3407, 0.5158, 0.0203], ["O", "2a", 0.4453, 0.2848, 0.8232], ["N", "2a", 0.0939, 0.9573, 0.128], ["N", "2a", 0.2785, 0.2711, 0.2468]], "relaxed_in": "r²SCAN+rVV10", "starting_structure": "a measured one from the Crystallography Open Database"}, "ground_state": {"method": "r²SCAN+rVV10", "program": "dft", "energy_above_hull_meV_per_atom": 138, "magnetic_order": "none"}, "notes_on_the_results": {"notes": ["Without the coupling, neither edge is a threefold level that lies clear of the other bands, so no split-off energy is given.", "Spins at the valence edge: the band's two branches lie within 1 meV of each other. The edge lies 0.079 Å⁻¹ from the zone-boundary point k = (0.5, 0.5, 0), where time reversal makes them meet, and 3.2 meV higher than the band there. That is more than the splitting, so the edge has been moved by something else, and no linear coefficient describes it.", "Spins at the conduction edge: the band's two branches lie within 1 meV of each other. The edge lies 0.140 Å⁻¹ from the zone-boundary point k = (0, 0.5, 0.5), where time reversal makes them meet, and 33 meV lower than the band there. That is more than the splitting, so the edge has been moved by something else, and no linear coefficient describes it."]}, "run_times": {"this_property": ["r²SCAN single point (42 atoms, 30 k-points): 18 s on 4 vCPUs (AMD EPYC).", "r²SCAN single point (42 atoms, 100 k-points): 15 s on 16 vCPUs (AMD EPYC).", "r²SCAN single point with band energies, 2 runs (42 atoms, 30 k-points): 13 s (bands at 22 k-points) and 24 s (bands at 70 k-points) on 16 vCPUs (AMD EPYC).", "r²SCAN+SOC single point with band energies (42 atoms, 30 k-points, with a search for the band edges over many further k-points): 1.7 min on 16 vCPUs (AMD EPYC).", "Together these used 43 vCPU-minutes."]}}